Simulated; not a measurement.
{"material": "I-4 Ti₃Ge(110) on P-62m Pd₂Si(11-21)", "family": "joints between two conductors", "design": {"substrate": "Pd2Si", "film": "Ti3Ge", "fit": 1}, "method": "One abrupt interface between two stoichiometric slabs in vacuum, at 0 K, with the film strained to the substrate. Indices are on the axes of each space group's standard setting. Each crystal was relaxed beforehand in r²SCAN+rVV10 in VASP. The learned potential PET-MAD ranked its faces and endings, and with D3 chose the arrangement, and but for magnetic metals and some other magnets set the film's thinning and inner displacements and each slab's far face, which DFT holds as they are. r²SCAN+rVV10 in our DFT code (PAW, 480 eV, dipole correction) relaxed up to 6 Å on each side of the interface, and the same atoms of each slab alone, for up to three pairs of endings. The values are those of the pair with the highest work of separation less the cost of its two cuts, which is the potential's less what the bare slabs gain in DFT.", "check_against_measurements": {"summary": "The works were compared with published values for 30 pairs. The 6 pairs of solid elements, whose values rest on estimated surface energies, were 0.27 J/m² off (root mean square), but the 24 of a metal on a carbide, nitride or boride, mostly measured as liquid drops and then raised by 28% (the median by which the solid metals' calculated surface energies exceed their liquids' measured surface tensions), were 1.3 J/m² too high on average, and their differences hardly beat predicting none (1.15 against 1.26 J/m²). The work functions of 41 faces, nearly all of elements, were 0.31 eV off, and 0.11 eV too low on average. Works between other compounds, and the distance, are unchecked. About a fifth of the library was added after this comparison: most of its magnets, ordered alloys and semimetals, every crystal of over 24 atoms, and those with Pr, Nd or a noble gas.", "properties": {"work of separation": {"bar": "missed, with an error in a change of 1.18 J/m², against a bar of 0.45 and 1.44 for predicting no change", "least_change_taken_as_resolved": "1.45 J/m²"}, "contact potential": {"bar": "missed, with an error in a change of 0.41 eV, against a bar of 0.30 and 0.82 for predicting no change", "least_change_taken_as_resolved": "0.45 eV"}}}, "warnings": ["Nothing tests how far the two crystals would react in time, or whether this interface could be grown. Other faces, endings or oxygen contents can give very different values."], "caution": "Some of these results are doubtful; see the notes after them.", "substrate": {"formula": "Pd2Si", "space_group": "P-62m", "lattice_lengths_A": [6.466, 6.466, 3.492], "face": "(11-21)", "cells_in_the_ending": 1, "outer_planes_before_relaxing": "Pd₂Si₂, Pd₃ at 0.6 Å, PdSi at 1.2 Å, Pd₂Si₂ at 2.5 Å", "on_the_relaxed_bare_face": "each element's outermost atom lies at a depth of 0.0 Å for Si and 0.0 Å for Pd", "bare_work_function_eV": 5.08}, "film": {"formula": "Ti3Ge", "space_group": "I-4", "lattice_lengths_A": [10.184, 10.184, 5.129], "face": "(110)", "cells_in_the_ending": 1, "outer_planes_before_relaxing": "Ti₂, TiGe at 0.5 Å, Ge at 1.1 Å, Ti at 1.5 Å", "on_the_relaxed_bare_face": "each element's outermost atom lies at a depth of 0.0 Å for Ti and 0.2 Å for Ge", "note": "The lattice lengths are the unstrained crystal's, and the bare levels the strained film's.", "bare_work_function_eV": 3.58}, "fit": "3 cells of Ti₃Ge(110) on 2 of Pd₂Si(11-21), with [1-1-1] along [1-213], in 106.6 Å² and 186 atoms; the film is strained by +0.1% and −3.9% in the plane and +1.3% along its normal", "values": {"work_of_separation_J_per_m2": 3.1, "shortest_distance_across_A": 2.51, "contact_potential_eV": -1.51}, "standard_errors": {}, "definitions": {"work_of_separation_J_per_m2": "The energy to part the interface into two relaxed slabs, with the film still strained.", "shortest_distance_across_A": "The shortest distance between an atom of the substrate and one of the film.", "contact_potential_eV": "The film's work function less the substrate's, on the bare faces that join."}, "search": ["the learned potential PET-MAD, with D3's dispersion, relaxed 32 placings, and has a work of separation of 3.43 J/m² for this one", "Pd₂Si ends, before relaxing and in one cell of its face, in Pd₂Si₂, Pd₃ at 0.6 Å, PdSi at 1.2 Å, Pd₂Si₂ at 2.5 Å", "Ti₃Ge ends, before relaxing and in one cell of its face, in Ti₂, TiGe at 0.5 Å, Ge at 1.1 Å, Ti at 1.5 Å"], "other_endings": [], "bonding": "shortest distance across 2.51 Å (Ti–Si, the film's atom first); contacts within 1.17 times their covalent radii and 0.7 Å of both atoms' shortest: Ti–Si 9.4 per nm² at 2.51–2.91 Å, Ti–Pd 26.3 per nm² at 2.56–3.34 Å, Ge–Pd 6.6 per nm² at 2.63–2.81 Å", "structure": {"cell_A": [[7.348, 0.0, 0.0], [2.371, 14.504, 0.0], [0.0, 0.0, 38.4]], "symbols": "Si Pd Pd Pd Pd Pd Pd Si Si Si Pd Pd Pd Pd Pd Pd Si Si Si Pd Pd Pd Pd Pd Pd Si Si Si Pd Pd Pd Pd Pd Pd Si Si Si Pd Pd Pd Pd Pd Pd Si Si Si Pd Pd Pd Pd Pd Pd Si Si Si Pd Pd Pd Pd Pd Pd Si Si Si Pd Pd Pd Pd Pd Pd Si Si Si Pd Pd Pd Pd Pd Pd Si Si Si Pd Pd Pd Pd Pd Pd Si Si Ti Ti Ge Ti Ge Ti Ti Ti Ti Ti Ti Ge Ti Ge Ti Ti Ti Ti Ge Ti Ge Ti Ti Ti Ti Ti Ti Ge Ti Ge Ti Ti Ti Ti Ge Ti Ge Ti Ti Ti Ti Ti Ti Ge Ti Ge Ti Ti Ti Ti Ge Ti Ge Ti Ti Ti Ti Ti Ti Ge Ti Ge Ti Ti Ti Ti Ge Ti Ge Ti Ti Ti Ti Ti Ti Ge Ti Ge Ti Ti Ti Ti Ge Ti Ge Ti Ti Ti Ti Ti Ti Ge Ti Ge Ti Ti", "substrate_atoms": 90, "positions_from_the_learned_potential_A": [[1.78, 6.55, 6.72], [3.29, 4.77, 6.7], [5.07, 2.7, 7.2], [0.49, 1.67, 7.14], [6.81, 7.05, 7.14], [8.03, 4.5, 7.7], [2.8, 0.05, 7.7], [5.47, 5.14, 7.64], [2.59, 2.69, 7.63], [6.16, 1.41, 8.89], [1.56, 6.81, 9.12], [3.36, 4.68, 9.48], [6.07, 3.8, 9.56], [3.81, 1.87, 9.56], [6.18, 6.57, 9.88], [1.06, 2.21, 9.88], [3.67, 7.22, 10.18], [0.82, 4.8, 10.18], [4.5, 3.35, 11.34], [6.1, 1.47, 11.37], [1.73, 6.62, 11.84], [4.43, 5.73, 11.89], [2.17, 3.81, 11.89], [3.32, 1.25, 12.35], [6.74, 4.1, 12.35], [0.81, 1.89, 12.52], [6.56, 6.72, 12.48], [2.8, 5.31, 13.72], [4.36, 3.44, 13.82], [5.91, 1.18, 14.19], [1.37, 0.52, 14.44], [7.85, 5.87, 14.36], [1.59, 3.29, 14.54], [5.07, 6.08, 14.51], [6.45, 3.95, 14.91], [3.53, 1.48, 15.01], [9.24, 14.49, 16.17], [2.83, 5.34, 16.27], [4.49, 3.09, 16.71], [7.14, 2.28, 16.44], [4.36, 0.12, 16.92], [7.47, 5.0, 17.33], [1.47, 0.32, 17.67], [5.18, 5.56, 16.86], [2.03, 3.14, 16.91], [2.97, 13.81, 6.72], [4.48, 12.02, 6.7], [6.25, 9.95, 7.2], [1.68, 8.92, 7.14], [7.99, 14.3, 7.14], [9.22, 11.75, 7.7], [3.99, 7.3, 7.7], [6.65, 12.39, 7.64], [3.78, 9.94, 7.63], [7.34, 8.66, 8.89], [2.75, 14.07, 9.12], [4.55, 11.94, 9.48], [7.26, 11.05, 9.56], [5.0, 9.12, 9.56], [7.37, 13.82, 9.88], [2.24, 9.47, 9.88], [4.85, 14.48, 10.18], [2.0, 12.05, 10.18], [5.69, 10.6, 11.34], [7.28, 8.72, 11.37], [2.91, 13.87, 11.84], [5.61, 12.98, 11.89], [3.35, 11.06, 11.89], [4.67, 8.56, 12.37], [7.9, 11.32, 12.33], [2.08, 9.08, 12.4], [7.75, 13.94, 12.42], [4.01, 12.65, 13.62], [5.6, 10.81, 14.01], [7.58, 8.77, 14.15], [2.82, 7.67, 14.25], [9.03, 13.01, 14.25], [2.85, 10.44, 14.53], [6.23, 13.57, 14.46], [7.83, 11.06, 14.94], [4.92, 8.7, 14.94], [1.41, 7.3, 16.13], [4.02, 12.63, 15.97], [5.6, 9.93, 17.59], [8.45, 9.56, 16.82], [6.45, 7.55, 16.35], [8.84, 12.34, 17.05], [3.66, 7.96, 17.08], [6.29, 12.19, 16.56], [3.36, 10.48, 16.86], [7.38, 5.13, 31.7], [5.41, 3.09, 31.56], [6.64, 0.85, 31.48], [2.69, 4.69, 31.04], [1.51, 6.97, 30.82], [0.64, 2.86, 30.24], [5.36, 1.68, 29.16], [5.91, 4.4, 29.13], [1.06, 5.33, 28.73], [3.17, 3.58, 28.63], [7.7, 2.73, 27.52], [6.25, 0.48, 27.06], [5.06, 2.79, 26.49], [8.3, 6.95, 26.51], [2.27, 4.66, 26.08], [6.9, 4.9, 25.94], [0.79, 2.63, 24.57], [6.14, 0.7, 24.42], [5.79, 3.31, 24.0], [1.84, 7.05, 24.0], [2.31, 4.48, 23.45], [7.15, 5.25, 23.0], [4.48, 4.09, 21.83], [6.75, 1.97, 21.83], [1.86, 2.86, 21.46], [2.33, 6.01, 21.37], [6.9, 5.11, 20.31], [5.44, 2.91, 19.76], [6.06, 0.44, 18.98], [1.86, 4.5, 19.3], [1.43, 7.04, 18.75], [0.44, 2.52, 18.93], [5.73, 9.97, 31.7], [3.75, 7.93, 31.56], [4.99, 5.69, 31.48], [8.38, 9.53, 31.04], [7.2, 11.81, 30.82], [6.33, 7.7, 30.24], [3.7, 6.51, 29.16], [4.25, 9.23, 29.13], [6.74, 10.17, 28.73], [1.51, 8.42, 28.63], [6.04, 7.57, 27.52], [4.59, 5.32, 27.06], [3.4, 7.62, 26.49], [6.64, 11.78, 26.51], [7.96, 9.5, 26.08], [5.24, 9.73, 25.94], [6.48, 7.46, 24.57], [4.49, 5.54, 24.42], [4.14, 8.15, 24.0], [7.52, 11.88, 24.0], [7.99, 9.3, 23.45], [5.48, 10.09, 23.01], [2.83, 8.94, 21.85], [5.06, 6.82, 21.8], [7.55, 7.68, 21.43], [8.03, 10.84, 21.37], [5.25, 9.94, 20.34], [3.69, 7.74, 19.76], [4.24, 5.2, 19.16], [7.53, 9.28, 19.29], [7.13, 11.85, 18.98], [6.0, 7.29, 18.85], [1.7, 0.3, 31.7], [2.09, 12.76, 31.56], [3.33, 10.52, 31.48], [6.72, 14.36, 31.04], [3.17, 2.14, 30.82], [4.67, 12.53, 30.24], [2.05, 11.35, 29.16], [2.59, 14.07, 29.13], [2.71, 0.5, 28.73], [7.19, 13.25, 28.63], [4.38, 12.4, 27.52], [2.93, 10.15, 27.06], [9.09, 12.46, 26.49], [2.61, 2.11, 26.51], [6.3, 14.33, 26.08], [1.21, 0.06, 25.94], [4.82, 12.3, 24.57], [2.83, 10.37, 24.42], [2.48, 12.98, 24.0], [3.5, 2.21, 24.0], [6.34, 14.14, 23.46], [1.47, 0.42, 23.03], [8.46, 13.76, 21.78], [3.39, 11.65, 21.82], [5.85, 12.5, 21.49], [4.05, 1.2, 21.41], [1.26, 0.26, 20.38], [2.11, 12.61, 19.74], [2.6, 10.08, 19.24], [5.99, 14.15, 19.39], [3.17, 2.16, 18.94], [4.4, 12.24, 18.66]], "relaxed_positions_A": [[1.78, 6.55, 6.72], [3.29, 4.77, 6.7], [5.07, 2.7, 7.2], [0.49, 1.67, 7.14], [6.81, 7.05, 7.14], [8.03, 4.5, 7.7], [2.8, 0.05, 7.7], [5.47, 5.14, 7.64], [2.59, 2.69, 7.63], [6.16, 1.41, 8.89], [1.56, 6.81, 9.12], [3.36, 4.68, 9.48], [6.07, 3.8, 9.56], [3.81, 1.87, 9.56], [6.18, 6.57, 9.88], [1.06, 2.21, 9.88], [3.67, 7.22, 10.18], [0.82, 4.8, 10.18], [4.5, 3.35, 11.34], [6.1, 1.47, 11.37], [1.73, 6.62, 11.84], [4.43, 5.73, 11.89], [2.17, 3.81, 11.89], [3.31, 1.26, 12.35], [6.74, 4.11, 12.37], [0.81, 1.9, 12.51], [6.55, 6.75, 12.5], [2.79, 5.32, 13.71], [4.36, 3.45, 13.82], [5.87, 1.16, 14.25], [1.38, 0.52, 14.42], [7.84, 5.86, 14.39], [1.6, 3.29, 14.54], [5.06, 6.1, 14.49], [6.44, 3.92, 14.91], [3.52, 1.47, 15.01], [9.29, 14.48, 16.2], [2.84, 5.32, 16.26], [4.54, 3.08, 16.74], [7.19, 2.28, 16.45], [4.41, 0.15, 16.91], [7.5, 5.03, 17.38], [1.53, 0.34, 17.69], [5.21, 5.53, 16.83], [2.07, 3.14, 16.92], [2.97, 13.81, 6.72], [4.48, 12.02, 6.7], [6.25, 9.95, 7.2], [1.68, 8.92, 7.14], [7.99, 14.3, 7.14], [9.22, 11.75, 7.7], [3.99, 7.3, 7.7], [6.65, 12.39, 7.64], [3.78, 9.94, 7.63], [7.34, 8.66, 8.89], [2.75, 14.07, 9.12], [4.55, 11.94, 9.48], [7.26, 11.05, 9.56], [5.0, 9.12, 9.56], [7.37, 13.82, 9.88], [2.24, 9.47, 9.88], [4.85, 14.48, 10.18], [2.0, 12.05, 10.18], [5.69, 10.6, 11.34], [7.28, 8.72, 11.37], [2.91, 13.87, 11.84], [5.61, 12.98, 11.89], [3.35, 11.06, 11.89], [4.63, 8.55, 12.36], [7.9, 11.34, 12.32], [2.06, 9.1, 12.41], [7.73, 13.95, 12.44], [4.0, 12.65, 13.62], [5.57, 10.78, 13.93], [7.58, 8.76, 14.17], [2.81, 7.68, 14.27], [9.03, 13.0, 14.27], [2.8, 10.45, 14.55], [6.22, 13.52, 14.49], [7.77, 11.06, 14.94], [4.93, 8.7, 14.94], [1.42, 7.3, 16.16], [4.01, 12.61, 16.0], [5.56, 9.93, 17.67], [8.41, 9.56, 16.85], [6.45, 7.55, 16.37], [8.8, 12.33, 17.07], [3.65, 7.97, 17.09], [6.29, 12.22, 16.64], [3.34, 10.49, 16.89], [7.37, 5.12, 31.76], [5.4, 3.08, 31.62], [6.63, 0.84, 31.54], [2.68, 4.68, 31.1], [1.5, 6.96, 30.88], [0.63, 2.85, 30.3], [5.35, 1.66, 29.22], [5.9, 4.38, 29.19], [1.04, 5.32, 28.78], [3.15, 3.57, 28.69], [7.68, 2.72, 27.58], [6.24, 0.47, 27.11], [5.05, 2.78, 26.55], [8.29, 6.94, 26.57], [2.26, 4.65, 26.13], [6.89, 4.89, 26.0], [0.78, 2.61, 24.62], [6.13, 0.69, 24.48], [5.78, 3.3, 24.06], [1.82, 7.03, 24.05], [2.3, 4.47, 23.51], [7.12, 5.26, 23.04], [4.46, 4.07, 21.85], [6.74, 1.98, 21.89], [1.86, 2.85, 21.51], [2.34, 6.02, 21.43], [6.93, 5.09, 20.38], [5.47, 2.89, 19.79], [6.12, 0.4, 18.96], [1.9, 4.49, 19.36], [1.46, 7.02, 18.79], [0.47, 2.5, 18.97], [5.71, 9.95, 31.76], [3.74, 7.91, 31.62], [4.97, 5.68, 31.54], [8.37, 9.51, 31.1], [7.18, 11.8, 30.88], [6.31, 7.68, 30.3], [3.69, 6.5, 29.22], [4.24, 9.22, 29.19], [6.73, 10.15, 28.78], [1.49, 8.4, 28.69], [6.03, 7.55, 27.58], [4.58, 5.3, 27.11], [3.39, 7.61, 26.55], [6.63, 11.77, 26.57], [7.95, 9.48, 26.13], [5.23, 9.72, 26.0], [6.47, 7.45, 24.62], [4.47, 5.53, 24.48], [4.12, 8.14, 24.06], [7.51, 11.87, 24.05], [7.98, 9.29, 23.51], [5.46, 10.09, 23.07], [2.82, 8.93, 21.86], [5.05, 6.83, 21.85], [7.55, 7.67, 21.48], [8.03, 10.85, 21.44], [5.28, 9.91, 20.42], [3.72, 7.7, 19.79], [4.28, 5.18, 19.14], [7.59, 9.27, 19.34], [7.12, 11.83, 19.03], [6.04, 7.28, 18.88], [1.68, 0.28, 31.76], [2.08, 12.75, 31.62], [3.31, 10.51, 31.54], [6.71, 14.35, 31.1], [3.15, 2.13, 30.88], [4.66, 12.52, 30.3], [2.03, 11.33, 29.22], [2.58, 14.05, 29.19], [2.7, 0.48, 28.78], [7.18, 13.24, 28.69], [4.37, 12.39, 27.58], [2.92, 10.14, 27.11], [9.08, 12.45, 26.55], [2.6, 2.1, 26.57], [6.29, 14.32, 26.13], [1.2, 0.05, 26.0], [4.81, 12.28, 24.62], [2.82, 10.36, 24.48], [2.46, 12.97, 24.06], [3.48, 2.2, 24.05], [6.32, 14.13, 23.51], [1.43, 0.42, 23.07], [8.45, 13.76, 21.82], [3.38, 11.64, 21.87], [5.85, 12.5, 21.52], [4.06, 1.2, 21.46], [1.26, 0.27, 20.45], [2.12, 12.59, 19.79], [2.66, 10.06, 19.27], [6.02, 14.16, 19.4], [3.17, 2.16, 18.98], [4.39, 12.27, 18.71]], "largest_force_eV_per_A": 0.035}, "notes_on_the_results": {"warnings": ["The joined cell has rearranged, moving an atom of Pd in Pd₂Si by 1.3 Å, and another search could end elsewhere."]}, "run_times": ["structure search with the learned potential PET-MAD and D3 (186 atoms): 240 s on 16 vCPUs (Intel Xeon).", "r²SCAN+rVV10 relaxation of a slab in our DFT code, 3 runs (90 to 186 atoms): 83 to 648 s each on 16 vCPUs (AMD EPYC).", "r²SCAN+rVV10 single point of a slab in our DFT code (186 atoms): 357 s on 60 vCPUs (Intel Xeon).", "r²SCAN+rVV10 single point of a slab in our DFT code, 2 runs (90 to 96 atoms): 67 to 173 s each on 16 vCPUs (AMD EPYC)."]}